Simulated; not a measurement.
{"formula": "AgSeO4", "space_group": "Pnma", "property": "refractive index and optical absorption", "method": {"name": "r²SCAN by independent particles, moved to HSE06's gap, without excitons, local fields, phonons or spin–orbit coupling", "program": "dft", "known_error": "We have no test on magnets, and in our tests on 54 other crystals with direct gaps over 1.2 eV, it missed the refractive index measured below the gap by 3% on average."}, "notes": ["The onsets share the error of HSE06's gap. We have no test on such magnets, and in our tests on 44 magnetic insulators of 3d metals HSE06 missed the measured gap by 0.7 eV on average.", "Coordinates of k are in the reciprocal axes of the conventional cell.", "The remaining notes are on the crystal's structure and ground state.", "r²SCAN can choose the wrong magnetic order, or give one to a crystal that really has none."], "caution": "Some of these results are doubtful; see the notes after them.", "values": {"refractive_index_at_long_wavelengths": 2.33, "electronic_permittivity": 5.44, "refractive_index_at_589_nm": 3.45, "refractive_index_at_589_nm_by_polarisation": {"along a": 3.49, "along b": 3.85, "along c": 2.94}, "birefringence_at_long_wavelengths": 0.26, "birefringence_at_589_nm": 0.916, "abbe_number": null, "onset_of_direct_absorption_at_1_per_μm_eV": 2.14, "onset_above_band_gap_eV": 0.11, "onset_of_direct_absorption_at_10_per_μm_eV": 2.19, "direct_absorption_at_589_nm_per_μm": 0, "efficiency_of_an_ideal_solar_cell_0.5_μm_thick_by_direct_absorption_percent": 18.7}, "structure": {"cell": {"a": 9.139, "b": 7.383, "c": 5.261}, "sites": [["Ag", "4a", 0, 0, 0], ["Se", "4c", 0.1892, 0.25, 0.4499], ["O", "4c", 0.1296, 0.25, 0.7395], ["O", "4c", 0.3762, 0.25, 0.4394], ["O", "8d", 0.1454, 0.0603, 0.3023]], "relaxed_in": "r²SCAN", "starting_structure": "a guess, made by putting other elements into another crystal's structure, and relaxing or resizing it with learned potentials"}, "ground_state": {"method": "r²SCAN", "program": "dft", "energy_above_hull_meV_per_atom": 20, "magnetic_order": "antiferromagnetic"}, "notes_on_the_results": {"notes": ["Every transition is moved up by 1.50 eV, which makes the least direct gap 2.14 eV, as in HSE06. The band gap in HSE06 is 2.03 eV, and without phonons nothing is absorbed between the two.", "The transition across r²SCAN's least direct gap, at a point near k = (0.27, 0.23, 0.02), is weak: its Kane energy 2|p|²/m is 0.03 eV, as a mean over polarisations (0.06 along a, 0.02 along b and 0.00 along c). No transition at that point up to 3.0 eV higher has a mean Kane energy of 1 eV. But absorption is strong just above that gap, so the transition across the least direct gap doesn't describe the edge.", "The polarisations' onsets lie close together: their spread, from where one reaches 1 per μm to where all do, is 0.01 eV.", "Up to 9 eV, the mean ε₂, smoothed by 0.1 eV, has peaks of 12 at 2.4 eV, 1.1 at 5.3 eV and 2.1 at 6.8 eV.", "The mean index doesn't rise from 656 nm to 486, where it is 2.88 and 2.44, so it has no Abbe number.", "Sunlight (AM1.5G) offers 14.0 mA/cm² above the band gap of 2.03 eV, of which a film 500 nm thick on a mirror, with no reflection at its front, absorbs 11.8 by direct transitions. With only the radiative loss of a perfect absorber with that gap, a film's efficiency would be 18.7%. That is as uncertain as the absorption near the edge.", "The shift exceeds the gap that it corrects, so the strength of the absorption near the edge is uncertain. Where that absorption is strong, the index is uncertain too, even at long wavelengths. In a magnet one shift for all transitions is crude, and those within an ion's own shell, which colour many such crystals, are missing. Local fields, which are strong in a molecule or a molecular ion, would lower the index most along its bonds, and can halve the birefringence.", "The remaining notes are on the crystal's structure and ground state.", "Learned potentials relaxed some other structures of this formula and put them higher, and DFT didn't calculate them, so one may still be lower.", "Without a U, the gap in r²SCAN of a compound with moments on an open d shell can be several times too narrow."]}, "run_times": {"this_property": ["HSE06 single point with band energies (24 atoms, 24 k-points, bands at 8 k-points, spin-polarised): 75 s on 16 vCPUs (AMD EPYC).", "r²SCAN single point with independent-particle optics (24 atoms, 128 k-points, 193 bands, k·p interpolation between the k-points, spin-polarised): 2.1 min on 16 vCPUs (AMD EPYC).", "r²SCAN single point with independent-particle optics (24 atoms, 128 k-points, 1 k-point for the optics, 32 empty bands, spin-polarised): 43 s on 16 vCPUs (AMD EPYC).", "Together these used 65 vCPU-minutes."]}}